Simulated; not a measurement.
{"formula": "Cs2K2TiO4", "space_group": "I-42m", "property": "electric field gradients and quadrupole couplings", "method": {"name": "r²SCAN+rVV10", "program": "dft", "known_error": "In our tests on 74 crystals, 83 quadrupole couplings of various elements lay typically 10% from the measured ones, and within 25% four times in five, though small ones can be far off."}, "notes": ["The gradients are for atoms at rest. Vzz is the tensor's principal value of largest size. A coupling is the size of eQVzz/h, for the isotope's tabulated quadrupole moment Q (Stone, IAEA, INDC(NDS)-0833, 2021).", "The remaining notes are on the crystal's structure and ground state.", "In a wide-gap oxide of Ti, V, Nb, Ta, Mo or W, the gap in r²SCAN+rVV10 is typically 0 to 15% below the measured edge of absorption, by our tests."], "values": {"sites": {"Cs": {"Vzz_1e21_V_per_m2": 8.54, "asymmetry": 0.2, "isotope": "133Cs", "quadrupole_coupling_size_MHz": 0.708, "highest_NQR_line_MHz": 0.151}, "K": {"Vzz_1e21_V_per_m2": -6.97, "asymmetry": 0.15, "isotope": "39K", "quadrupole_coupling_size_MHz": 10.2, "highest_NQR_line_MHz": 5.1}, "Ti": {"Vzz_1e21_V_per_m2": 0.165, "asymmetry": 0.0, "Vzz_axis": "along c", "isotope": "49Ti", "quadrupole_coupling_size_MHz": 0.987, "highest_NQR_line_MHz": 0.211}, "O": {"Vzz_1e21_V_per_m2": 0.64, "asymmetry": 0.63, "isotope": "17O", "quadrupole_coupling_size_MHz": 0.398, "highest_NQR_line_MHz": 0.112}}}, "structure": {"cell": {"a": 6.395, "c": 11.274}, "sites": [["Cs", "4e", 0, 0, 0.3111], ["K", "4c", 0, 0.5, 0], ["Ti", "2a", 0, 0, 0], ["O", "8i", 0.1655, 0.1655, 0.0934]], "relaxed_in": "r²SCAN+rVV10", "starting_structure": "a calculated one, made by putting other elements into a structure from the Materials Project or the Crystallography Open Database and relaxing it with the learned potential PET-OMat"}, "ground_state": {"method": "r²SCAN+rVV10", "program": "dft", "energy_above_hull_meV_per_atom": 76, "magnetic_order": "none"}, "run_times": {"this_property": ["r²SCAN+rVV10 single point with electric field gradients (9 atoms, 200 k-points): 23 s on 4 vCPUs (Intel Xeon)."]}}